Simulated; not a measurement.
{"formula": "Y4RuCu", "space_group": "C2/c", "property": "orbital make-up of the electronic states", "method": {"name": "r²SCAN, with Löwdin's projections of the states", "program": "our DFT code", "known_error": "In our tests on 61 crystals, our DFT code and VASP agreed within 0.05 eV on a centre and 1 point on a share nine times in ten, but another choice of orbitals often changes a share by 10 to 60% of itself, and typically moves a centre by 0.1 eV, or by 0.3 for an early metal's d and 0.7 for a metal's p."}, "notes": ["Our DFT code projects the states on free atoms' orbitals, made orthogonal by Löwdin's method, and our own script averages over energy, so counts and shares are approximate.", "A shell's centre is the mean energy of the middle 80% of its filled states, over all its element's atoms, and its marks are the means around their 10% and 90% points. Its count includes its share of the bonds, so a formally empty shell has one too.", "Energies are from the Fermi level, and states are counted down to −12 eV, or −17 for Y 4d. A shell may have gaps between its marks, so its centre is a mean and needn't be a level. Weight in a distant band can pull a mark far out, and the centre too.", "Densities of states are of both spins, and are converged to about 5%, except beside narrow peaks and in dips. Those at the Fermi level are averaged over about 0.1 eV, so beside a steep edge they take in its tail.", "The rest of the states lies in shells that aren't named, such as most elements' outer s, or in no orbital, as between the atoms. Most metals' empty p shells aren't projected on, so their neighbours' counts and shares take in part of that weight.", "The d shell of Y is wide enough to take in part of the neighbours' states, so its weight in the filled states and at the Fermi level can be too high."], "values": {"filled_shells": {"Y 4d": {"electrons_per_atom": 2.0, "centre_eV": -1.62, "lower_mark_eV": -3.3, "upper_mark_eV": -0.2}, "Ru 4d": {"electrons_per_atom": 7.5, "centre_eV": -2.25, "lower_mark_eV": -3.1, "upper_mark_eV": -1.2}, "Cu 3d": {"electrons_per_atom": 9.7, "centre_eV": -3.14, "lower_mark_eV": -3.3, "upper_mark_eV": -2.8}}, "states_at_the_fermi_level_per_eV_per_atom": 0.84, "mean_states_per_eV_per_atom_in_ranges_from_the_fermi_level": {"−1.5 to 0 eV": 0.73, "−0.3 to 0 eV": 0.87, "0 to 0.3 eV": 0.86, "0 to 1.5 eV": 0.98}, "shares_at_the_fermi_level_percent": {"Y 4d": 74, "Ru 4d": 6, "Cu 3d": 2, "the rest": 18}, "states_at_the_fermi_level_per_eV_per_atom_of_its_element": {"Y 4d": 0.93, "Ru 4d": 0.32, "Cu 3d": 0.1}}, "structure": {"cell": {"a": 8.243, "b": 12.165, "c": 6.274, "beta": 103.79}, "sites": [["Y", "8f", 0.1004, 0.1732, 0.0302], ["Y", "8f", 0.1963, 0.4216, 0.4326], ["Ru", "4e", 0, 0.0028, 0.25], ["Cu", "4e", 0, 0.6298, 0.25]], "relaxed_in": "r²SCAN", "starting_structure": "a calculated one from the Alexandria database"}, "ground_state": {"method": "r²SCAN", "program": "our DFT code", "energy_above_hull_meV_per_atom": 51, "magnetic_order": "none"}, "notes_on_the_results": {"notes": ["Within 1.5 eV of the Fermi level the density of states, per eV and atom and averaged over about 0.1 eV, is highest (1.17) at +0.70 eV. Within 1.5 eV of the Fermi level it is lowest (0.57) at −0.90 eV."]}, "run_times": {"this_property": ["Our DFT code, r²SCAN single point with density of states (12 atoms, 6×6×6 k-mesh, 1,100-point k-mesh for the density of states): 67 s on 16 vCPUs (Intel Xeon)."]}}